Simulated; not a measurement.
{"formula": "SnSe2", "space_group": "P-3m1", "property": "point defect", "of": {"defect": "F on Se's site"}, "method": {"name": "DD-RSH-CAM supercell at one k-point, with the atoms held where r²SCAN+rVV10 left them after a search in PBEsol, and corrected for its size", "program": "VASP 6.6.1, with our DFT code for the band gap and the permittivities, and pydefect 0.10.1 for the correction", "known_error": "Seventeen donors' levels were 0.19 eV from measured ones on average, but the six deeper than 0.1 eV were 0.4 off and the worst 1.7."}, "notes": ["Charges from +1 to −1 were calculated, in a supercell of 54 atoms whose images lie 11.5 Å apart. There, at one mean-value k-point, away from Γ, VASP relaxed eight defect structures with PBEsol, and then, with r²SCAN+rVV10, the best at each charge that the defect held. A relaxation stops, often at its first step in the second functional, once it is predicted to gain under 4 meV more in the first or 8 meV in the second, and that gain is counted. One that runs out of steps may have up to 50 meV left. The size correction (after Kumagai and Oba) uses a static permittivity of 8 to 21 by axis.", "A DX centre isn't ruled out, since the search has missed that deep state of charge −1 in other such donors. Only the nearest neighbours are listed, so longer bonds may be left out.", "A shallow level's depth isn't the hybrid's own, since the model takes its mass and permittivity from the study in r²SCAN."], "caution": "The crystal's structure or ground state is in some doubt; see the notes after the results.", "structure": {"cell": {"a": 3.825, "c": 6.232}, "sites": [["Sn", "1a", 0, 0, 0], ["Se", "2d", "1/3", "2/3", 0.2529]], "relaxed_in": "r²SCAN+rVV10", "starting_structure": "a measured one from the Crystallography Open Database"}, "values": {"host_band_gap_eV": 1.45, "stable_charges": [1, 0], "transition_levels": [{"charges": "+1/0", "above_valence_band_eV": 1.43, "below_conduction_band_eV": 0.02, "kind": "shallow donor"}]}, "ground_state": {"method": "r²SCAN+rVV10", "program": "our DFT code", "energy_above_hull_meV_per_atom": 0, "magnetic_order": "none"}, "notes_on_the_results": {"notes": ["VASP then ran DD-RSH-CAM on two of the defect's structures and on the perfect cell, with the atoms held. Those are the states that were stable in r²SCAN or might become so, and the hybrid hasn't tested any other charge. The valence-band top is the perfect cell's highest level, moved by r²SCAN's step from its k-point to the true top, and the gap of 1.4 eV is DD-RSH-CAM's by our DFT code. These values leave out spin–orbit coupling, which narrows the ground state's gap by 0.03 eV. DD-RSH-CAM's share of exact exchange falls from 100% at short range to 11% at long range, which is the inverse of the crystal's electronic permittivity, and is half way between at 0.4 Å.", "As the Fermi level rises through the gap, the defect's charge goes from +1 to 0. (+1/0) is shallow: no deeper state of its electron was found, and a hydrogen-like model with a calculated band mass of 0.34 free-electron masses binds it by roughly 0.02 eV. No negative state was found to be stable in the gap.", "Counting from the valence-band top, the study from r²SCAN+rVV10's energies, in HSE06's gap of 1.3 eV, has (+1/0) shallow, about 0.02 eV from the conduction-band bottom by a hydrogen-like model.", "At a charge of +1, it has 3 Sn at 2.36 to 2.54 Å, where Se had 3 Sn at 2.71 Å, and lies 0.8 Å off the site.", "The remaining notes are on the crystal's structure and ground state.", "At its size, the gap in r²SCAN+rVV10 is typically 20 to 40% too narrow, by our tests, and can be under half the real one."]}, "run_times": {"this_property": ["Our DFT code, r²SCAN DFPT permittivity and Born charges with their ground state (3 atoms, 320 k-points, 320-point k-mesh for the density and further k-points of its own for the field's response): 39 s on 4 vCPUs (Intel Xeon 6975P-C).", "Our DFT code, RPA@r²SCAN dielectric matrix at one q-point with its ground state (3 atoms, 9 k-points, 709 empty bands, 150 eV screening cutoff): 5 s on 4 vCPUs (AMD EPYC).", "Our DFT code, DD-RSH-CAM single point (3 atoms, 240 k-points): 29 s on 16 vCPUs (Intel Xeon).", "Our DFT code, DD-RSH-CAM's screened stand-in single point with band energies (3 atoms, 240 k-points, bands at 5 k-points): 48 s on 16 vCPUs (AMD EPYC).", "Our DFT code, r²SCAN single point, 2 runs (3 atoms): 4 s (144 k-points) and 5 s (576 k-points) on 4 vCPUs (AMD EPYC).", "Our DFT code, r²SCAN single point with band energies, 4 runs (3 atoms): from 4 s (320 k-points, bands at 36 k-points) to 6 s (320 k-points, bands at 192 k-points) on 4 vCPUs (AMD EPYC), summing to 19 s.", "Our DFT code, HSE06 single point with band energies (3 atoms, 240 k-points, bands at 5 k-points): 42 s on 16 vCPUs (AMD EPYC).", "Our DFT code, r²SCAN DFPT Γ-point phonons, permittivity and Born charges with their ground state (3 atoms, 320 k-points, 320-point k-mesh for the density and further k-points of its own for the field's response): 48 s on 4 vCPUs (AMD EPYC).", "pydefect, finite-size charge corrections, 8 runs: 2 to 3 s each on 4 vCPUs (AMD EPYC), summing to 23 s.", "Its runs, timed or not, include those on the perfect crystal, and the semilocal search for the defect's structures."]}}